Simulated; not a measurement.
{"formula": "Ni3IrSe8", "space_group": "P-3m1", "property": "relaxed structure and formation energy", "method": {"name": "r²SCAN+rVV10", "program": "dft", "known_error": "On layered crystals in our tests, it missed measured formation enthalpies by 0.08 eV per atom and volumes by 1.9% on average. Its competing phases and elements may have used any of our builds. Put on one zero, their energies agreed within 0.13 meV per atom in nine of ten, but about one magnetic run in fifty ended in another state."}, "notes": ["A learned potential took the relaxation's first steps, and DFT finished it. No distortion of lower symmetry was looked for, except any that an order of spins or orbitals brings, so the crystal may be unstable against one.", "The values with spin–orbit coupling rest on a further run, with no atom moved. All the others leave it out.", "The hull is built from a list of measured and predicted phases of these elements, in the same method. Most of those were relaxed by a learned potential and then loosely by DFT, which in a few left the potential's cell as it was.", "In our tests the cohesive energies of 22 transition metals missed by 0.4 eV per atom on average, and a compound carries its elements' errors in proportion.", "The states at the Fermi level are averaged over about 0.1 eV.", "A label such as Se1 counts that element's sites, in the structure's order.", "The formation energy is relative to ferromagnetic fcc Ni, fcc Ir and trigonal Se.", "Our list of phases has no other structure of this formula, so none was compared."], "structure": {"cell": {"a": 7.179, "c": 5.001}, "sites": [["Ni", "3e", 0.5, 0, 0], ["Ir", "1a", 0, 0, 0], ["Se", "2d", "1/3", "2/3", 0.2301], ["Se", "6i", 0.1701, 0.8299, 0.7489]], "relaxed_in": "r²SCAN+rVV10", "before_relaxation": {"source": "a calculated one from the Alexandria database", "space_group": "P-3m1", "cell": {"a": 7.287, "c": 4.996}, "sites": [["Ni", "3e", 0.5, 0, 0], ["Ir", "1a", 0, 0, 0], ["Se", "2d", "1/3", "2/3", 0.2282], ["Se", "6i", 0.1697, 0.8303, 0.7484]]}}, "values": {"formation_energy_eV_per_atom": -0.347, "energy_above_hull_meV_per_atom": 16, "cohesive_energy_eV_per_atom": 4.01, "band_gap_eV": 0.0, "states_at_fermi_level_per_eV_per_atom": 0.33, "unenhanced_sommerfeld_coefficient_mJ_per_K2_per_mol_of_atoms": 0.77, "density_g_per_cm3": 7.44, "volume_Å3_per_atom": 18.6, "magnetic_order": "none", "formation_energy_with_spin_orbit_eV_per_atom": -0.347, "band_gap_with_spin_orbit_eV": 0.0, "states_at_fermi_level_with_spin_orbit_per_eV_per_atom": 0.35, "dimensions_of_bonding": 2, "is_polar": false, "nearest_neighbours_Å": {"Ni–Se": 2.37, "Ir–Se": 2.46}, "neighbours": {"Ni": "6 Se (2 at 2.37 and 4 at 2.40 Å) [NiSe₆ octahedron, angles 82 to 98°]", "Ir": "6 Se at 2.46 Å [IrSe₆ octahedron, angles 84 to 96°]", "Se1": "3 Ni at 2.37 Å", "Se2": "2 Ni at 2.40 Å and 1 Ir at 2.46 Å"}, "shortest_distances_of_other_pairs_Å": {"Ni–Ni": 3.59, "Ni–Ir": 3.59}, "lowest_mixture_of_other_formulas": [{"formula": "NiSe2", "space_group": "Pa-3", "share_of_atoms": 0.75, "formation_energy_eV_per_atom": -0.346, "structure_is_from": "the Materials Project"}, {"formula": "IrSe2", "space_group": "Pnma", "share_of_atoms": 0.25, "formation_energy_eV_per_atom": -0.414, "structure_is_from": "the Materials Project"}], "energy_above_that_mixture_meV_per_atom": 16}, "notes_on_the_results": {"notes": ["Through its 6 Se, Ni shares edges with 4 Ni and 2 Ir. Through its 6 Se, Ir shares edges with 6 Ni.", "The strongest bonds, judged by their lengths, form layers, and the shortest contact between those is Se–Se at 3.27 Å.", "No lower state came from starting with parallel or opposed spins."]}, "run_times": {"relaxation_and_ground_state": ["The learned potential PET-OMat, first guess at the structure, which DFT may not use (12 atoms): 9 s on 4 vCPUs (AMD EPYC).", "r²SCAN+rVV10 single point, 4 runs (12 atoms): from 15 s (60 k-points, spin-polarised) to 16 s (252 k-points, light settings) on 4 vCPUs (AMD EPYC), summing to 62 s.", "r²SCAN+rVV10 single point, 8 runs (spin-polarised, light settings): from 8 s (12 atoms, 243 k-points) to 82 s (24 atoms, 144 k-points) on 16 vCPUs (AMD EPYC), summing to 4.1 min.", "r²SCAN+rVV10 relaxation, 2 runs (12 atoms): 13 s (480 k-points, 5 steps) and 17 s (243 k-points, 7 steps) on 16 vCPUs (AMD EPYC).", "r²SCAN+rVV10 single point with band energies (12 atoms, 243 k-points, bands at 142 k-points): 15 s on 16 vCPUs (AMD EPYC).", "r²SCAN+rVV10 single point with density of states (12 atoms, 96 k-points, 768-point k-mesh for the density of states): 13 s on 16 vCPUs (AMD EPYC).", "r²SCAN+rVV10+SOC single point with density of states (12 atoms, 96 k-points, 768-point k-mesh for the density of states): 29 s on 16 vCPUs (AMD EPYC).", "Together these used 94 vCPU-minutes."]}}